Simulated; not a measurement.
{"formula": "CaMnBr4", "space_group": "C2/m", "property": "electric field gradients and quadrupole couplings", "method": {"name": "r²SCAN+U+rVV10 (U = 1.7 eV on Mn)", "program": "dft", "known_error": "In our tests on 74 crystals, none a known magnet or with a U, 83 quadrupole couplings lay typically 10% from the measured ones, but small ones can be far off, and in four salts with nearly degenerate d orbitals Fe's Mössbauer splittings were mostly 1.6 to 3 times too large."}, "notes": ["The gradients are for atoms at rest. Vzz is the tensor's principal value of largest size. A coupling is the size of eQVzz/h, for the isotope's tabulated quadrupole moment Q (Stone, IAEA, INDC(NDS)-0833, 2021). A site's number counts its element's sites in the structure's order.", "The gradients are those of the magnetic state, whose order, uneven filling of the orbitals or slight distortion can give a site a gradient or an asymmetry that the structure's symmetry forbids. Where it makes a site's atoms differ, the largest is given. An NQR line leaves out the hyperfine field of that order, which would split it.", "The remaining notes are on the crystal's structure and ground state.", "In our tests on five chlorides and bromides, the gap in r²SCAN with a U was up to 1.5 eV too narrow.", "r²SCAN+U+rVV10 can choose the wrong magnetic order, or give one to a crystal that really has none."], "caution": "Some of these results are doubtful; see the notes after them.", "structure": {"cell": {"a": 14.383, "b": 4.029, "c": 7.002, "beta": 119.35}, "sites": [["Ca", "2a", 0, 0, 0], ["Mn", "2d", 0, 0.5, 0.5], ["Br", "4i", 0.1219, 0, 0.4722], ["Br", "4i", 0.3758, 0, 0.0606]], "relaxed_in": "r²SCAN+U+rVV10 (U = 1.7 eV on Mn)", "starting_structure": "a calculated one from the Alexandria database"}, "values": {"sites": {"Ca": {"Vzz_1e21_V_per_m2": 0.86, "asymmetry": 0.78, "isotope": "43Ca", "quadrupole_coupling_size_MHz": 0.848, "highest_NQR_line_MHz": 0.17}, "Mn": {"Vzz_1e21_V_per_m2": 1.01, "asymmetry": 0.59, "isotope": "55Mn", "quadrupole_coupling_size_MHz": 8.09, "highest_NQR_line_MHz": 2.29}, "Br1": {"Vzz_1e21_V_per_m2": 7.46, "asymmetry": 0.96, "Vzz_axis": "along b", "isotope": "79Br", "quadrupole_coupling_size_MHz": 55.7, "highest_NQR_line_MHz": 31.8}, "Br2": {"Vzz_1e21_V_per_m2": 7.64, "asymmetry": 0.16, "Vzz_axis": "towards a neighbouring Mn", "isotope": "79Br", "quadrupole_coupling_size_MHz": 57.0, "highest_NQR_line_MHz": 28.6}}}, "ground_state": {"method": "r²SCAN+U+rVV10", "program": "dft", "energy_above_hull_meV_per_atom": 15, "magnetic_order": "antiferromagnetic"}, "notes_on_the_results": {"notes": ["By Löwdin's projections, Br1's p orbital along the axis of Vzz holds 1.83 electrons, and the two across it 1.86 each on average; Br2's p orbital along the axis of Vzz holds 1.82 electrons, and the two across it 1.84 each on average. These counts move charge from anions to cations, so they compare only between sites with like neighbours, and to about 0.03 electron. In our tests an imbalance of under 0.2 electron followed the gradient poorly.", "Where the asymmetry is near 1, Vzz's sign and axis say little."]}, "run_times": {"this_property": ["r²SCAN+U+rVV10 single point with electric field gradients (12 atoms, 135 k-points, spin-polarised): 26 s on 16 vCPUs (Intel Xeon).", "r²SCAN+U+rVV10 single point (12 atoms, 135 k-points, spin-polarised): 39 s on 16 vCPUs (Intel Xeon).", "Together these used 17 vCPU-minutes."]}}